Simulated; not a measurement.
{"material": "R-3c GaF₃(0001) on P-3m1 HfS₂(0001)", "family": "junctions of semiconductors and insulators", "design": {"substrate": "HfS2", "film": "GaF3", "fit": 1}, "method": "One abrupt interface between two stoichiometric slabs in vacuum, at 0 K, with the film strained to the substrate. Indices are on the axes of each space group's standard setting. Each crystal was relaxed beforehand in r²SCAN+rVV10 in VASP. The learned potential PET-MAD ranked its faces and endings, and with D3 chose the arrangement, and but for magnetic metals and some other magnets set the film's thinning and inner displacements and each slab's far face, which DFT holds as they are. r²SCAN+rVV10 in our DFT code (PAW, 480 eV, dipole correction) relaxed up to 6 Å on each side of the interface, and the same atoms of each slab alone, for up to three pairs of endings. The values are those of the pair with the highest work of separation less the cost of its two cuts, which is the potential's less what the bare slabs gain in DFT. Band edges are those of the unstrained bulk crystals in HSE06, plus any spin–orbit shift from r²SCAN in VASP, lined up by the atoms' potentials in each slab's middle, and followed to the interface along any field there.", "check_against_measurements": {"summary": "The valence offsets were compared with published measurements on 103 pairs, whatever face was measured, and the conduction offsets on 40, many of them derived from measured gaps. They were 0.91 and 0.93 eV off (root mean square). Half of the valence offsets were within 0.38 eV, but 19 missed by over 1 eV, and the worst by 3.9 eV. Sorted afterwards, those with a face that is said to be made neutral by a partly filled plane, or with a warning of a field, did no better than predicting no change, and those with a gap of over 6 eV were about 1.2 eV off. The work and the dipole are unchecked. About a fifth of the library was added after this comparison: most of its magnets, ordered alloys and semimetals, every crystal of over 24 atoms, and those with Pr, Nd or a noble gas.", "properties": {"valence offset": {"bar": "missed, with a mean error in a change of 0.92 eV, against a bar of 0.35 and 1.76 for predicting no change", "least_change_taken_as_resolved": "0.95 eV"}, "conduction offset": {"bar": "missed, with a mean error in a change of 0.70 eV, against a bar of 0.35 and 1.42 for predicting no change", "least_change_taken_as_resolved": "0.95 eV"}}}, "known_limit": "Our DFT code often warns that a k-mesh, which is shifted off Γ, lacks the crystal's symmetry. For 107 bulk crystals with that warning, the HSE06 gaps were within 0.1 eV of VASP's. Its effect on the slabs is untested.", "warnings": ["Nothing tests how far the two crystals would react in time, or whether this interface could be grown. Other faces, endings or oxygen contents can give very different values."], "caution": "Some of these results are doubtful; see the notes after them.", "substrate": {"formula": "HfS2", "space_group": "P-3m1", "lattice_lengths_A": [3.63, 3.63, 5.885], "face": "(0001)", "cells_in_the_ending": 1, "outer_planes_before_relaxing": "S, Hf at 1.4 Å, S at 2.9 Å", "on_the_relaxed_bare_face": "each element's outermost atom lies at a depth of 0.0 Å for S and 1.4 Å for Hf", "hse06_gap_eV": 1.85, "r2scan_rvv10_gap_without_spin_orbit_coupling_eV": 1.33, "spin_orbit_coupling_included": true, "bare_ionisation_energy_eV": 6.81, "bare_electron_affinity_eV": 4.96}, "film": {"formula": "GaF3", "space_group": "R-3c", "lattice_lengths_A": [4.829, 4.829, 13.186], "face": "(0001)", "cells_in_the_ending": 2, "outer_planes_before_relaxing": "F, Ga at 1.1 Å, F₅ at 2.2 Å", "on_the_relaxed_bare_face": "each element's outermost atom lies at a depth of 0.0 Å for F and 1.7 Å for Ga", "note": "The lattice lengths are the unstrained crystal's, and the bare levels the strained film's.", "hse06_gap_eV": 7.76, "r2scan_rvv10_gap_without_spin_orbit_coupling_eV": 6.19, "spin_orbit_coupling_included": true, "bare_ionisation_energy_eV": 13.44, "bare_electron_affinity_eV": 5.68}, "fit": "4 cells of GaF₃(0001) on 7 of HfS₂(0001), with [11-20] along [5-4-10], in 79.9 Å² and 228 atoms; the film is strained by −0.6% and −0.6% in the plane and +1.1% along its normal", "values": {"valence_offset_eV": -6.61, "conduction_offset_eV": -0.7, "work_of_separation_J_per_m2": 0.09, "shortest_distance_across_A": 2.94, "interface_dipole_eV": 0.02, "alignment": "staggered (type II), with the lower conduction edge in GaF₃ and the higher valence edge in HfS₂"}, "standard_errors": {"work_of_separation_J_per_m2": 0.04, "valence_offset_eV": 0.11, "conduction_offset_eV": 0.11, "interface_dipole_eV": 0.08, "shortest_distance_across_A": 0.01}, "definitions": {"valence_offset_eV": "The film's valence edge less the substrate's.", "conduction_offset_eV": "The film's conduction edge less the substrate's.", "work_of_separation_J_per_m2": "The energy to part the interface into two relaxed slabs, with the film still strained.", "shortest_distance_across_A": "The shortest distance between an atom of the substrate and one of the film.", "interface_dipole_eV": "How far joining raises the film's levels against the substrate's, from where a common vacuum level puts them.", "standard_errors": "Rough allowances for tied endings, a field in a slab, charge in r²SCAN's bands or a semimetal's gap on the k-mesh. They aren't statistical, and leave out the method's own error."}, "search": ["the learned potential PET-MAD, with D3's dispersion, relaxed 64 placings of 2 pairs of endings, and has a work of separation of 0.20 J/m² for this one", "HfS₂ ends, before relaxing and in one cell of its face, in S, Hf at 1.4 Å, S at 2.9 Å", "GaF₃(0001) is made neutral by a partly filled outer plane, and ends, before relaxing and in 2 cells of its face, in F, Ga at 1.1 Å, F₅ at 2.2 Å"], "other_endings": ["in the same DFT with GaF₃ ending in F₃, Ga₂ at 1.1 Å, F₆ at 2.2 Å, which ranks 0.04 J/m² behind: valence offset −6.84 eV, conduction offset −0.92 eV, dipole +0.19 eV and work of separation 0.18 J/m², with a bare ionisation energy of 13.83 eV for GaF₃ and F–S nearest across (its joined cell's furthest atom, of F, moved 1.86 Å; less sure, for a rearranged joined cell and a rearranged bare slab)", "another pair of endings ties with the first, in this ranking or in the potential's alone, so its values could have come first"], "bonding": "shortest distance across 2.94 Å (F–S, the film's atom first); contacts within 1.17 times their covalent radii and 0.7 Å of both atoms' shortest: none", "structure": {"cell_A": [[-1.815, 9.431, 0.0], [-7.26, -6.287, 0.0], [0.0, 0.0, 60.48]], "symbols": "S Hf S S Hf S S Hf S S Hf S S Hf S S Hf S S Hf S S Hf S S Hf S S Hf S S Hf S S Hf S S Hf S S Hf S S Hf S S Hf S S Hf S S Hf S S Hf S S Hf S S Hf S S Hf S S Hf S S Hf S S Hf S S Hf S S Hf S S Hf S F Ga F F F F F Ga Ga F F F F F F Ga Ga F F F F F F Ga Ga F F F F F F Ga Ga F F F F F F Ga Ga F F F F F F Ga Ga F F F F F F Ga Ga F F F F F F Ga Ga F F F F F Ga F F Ga F F F F F Ga Ga F F F F F F Ga Ga F F F F F F Ga Ga F F F F F F Ga Ga F F F F F F Ga Ga F F F F F F Ga Ga F F F F F F Ga Ga F F F F F F Ga Ga F F F F F Ga F", "substrate_atoms": 84, "positions_from_the_learned_potential_A": [[-3.63, -2.1, 7.56], [-5.45, -3.16, 9.0], [-5.45, -1.06, 10.43], [-3.63, -2.1, 13.44], [-5.44, -3.14, 14.88], [-5.44, -1.05, 16.31], [-3.63, -2.1, 19.33], [-5.44, -3.14, 20.76], [-5.44, -1.05, 22.2], [-3.65, -2.1, 25.19], [-5.47, -3.15, 26.64], [-5.45, -1.06, 28.05], [-5.45, 1.04, 7.56], [-7.27, -0.01, 9.0], [-7.26, 2.09, 10.43], [-5.44, 1.05, 13.44], [-7.26, 0.0, 14.88], [-7.26, 2.1, 16.31], [-5.44, 1.05, 19.33], [-7.26, 0.0, 20.76], [-7.26, 2.1, 22.2], [-5.48, 1.06, 25.21], [-7.29, 0.0, 26.67], [-7.29, 2.1, 28.08], [-1.82, 1.04, 7.56], [-3.64, -0.01, 9.0], [-3.63, 2.09, 10.43], [-1.81, 1.05, 13.44], [-3.63, 0.0, 14.88], [-3.63, 2.1, 16.31], [-1.81, 1.05, 19.33], [-3.63, 0.0, 20.76], [-3.63, 2.1, 22.2], [-1.84, 1.05, 25.19], [-3.66, -0.01, 26.63], [-3.65, 2.1, 28.07], [-3.63, 4.18, 7.56], [-5.45, 3.13, 9.0], [-5.45, 5.23, 10.43], [-3.63, 4.19, 13.44], [-5.44, 3.14, 14.88], [-5.44, 5.24, 16.31], [-3.63, 4.19, 19.33], [-5.44, 3.14, 20.76], [-5.44, 5.24, 22.2], [-3.67, 4.19, 25.2], [-5.48, 3.14, 26.67], [-5.48, 5.25, 28.08], [-7.26, 4.18, 7.56], [-1.82, 9.42, 9.0], [-7.26, -4.2, 10.43], [-7.26, 4.19, 13.44], [0.0, 0.0, 14.88], [-7.26, -4.19, 16.31], [-7.26, 4.19, 19.33], [0.0, 0.0, 20.76], [-7.26, -4.19, 22.2], [-7.28, 4.19, 25.2], [-0.03, 0.0, 26.65], [-7.3, -4.18, 28.04], [-7.26, -2.1, 7.56], [-1.82, 3.13, 9.0], [-1.82, 5.23, 10.43], [-7.26, -2.1, 13.44], [-1.81, 3.14, 14.88], [-1.81, 5.24, 16.31], [-7.26, -2.1, 19.33], [-1.81, 3.14, 20.76], [-1.81, 5.24, 22.2], [-7.28, -2.08, 25.19], [-1.84, 3.15, 26.62], [-1.85, 5.23, 28.07], [-1.82, 7.33, 7.56], [-3.64, 6.27, 9.0], [-1.82, -1.06, 10.43], [-1.81, 7.33, 13.44], [-3.63, 6.29, 14.88], [-1.81, -1.05, 16.31], [-1.81, 7.33, 19.33], [-3.63, 6.29, 20.76], [-1.81, -1.05, 22.2], [-1.84, 7.33, 25.21], [-3.66, 6.28, 26.65], [-1.85, -1.04, 28.07], [-7.17, -0.46, 52.92], [-7.37, -0.54, 51.22], [-6.46, -1.82, 50.21], [-1.35, 6.87, 50.46], [-1.51, 4.43, 50.75], [-4.28, 5.45, 50.67], [-5.08, -4.12, 50.46], [-8.86, 2.02, 49.31], [-5.37, 5.24, 49.34], [-2.77, 7.24, 48.31], [-1.15, 5.08, 48.23], [-7.46, 1.58, 48.1], [-6.34, 4.12, 48.2], [-3.94, -2.67, 48.34], [-3.87, 4.82, 48.18], [-2.59, 5.72, 47.15], [-6.2, 2.58, 47.11], [-6.01, 1.05, 46.01], [-6.69, -1.5, 46.02], [-1.35, 6.61, 46.03], [-2.42, 4.2, 46.03], [-3.98, 6.36, 46.04], [-4.97, 3.49, 46.04], [-7.11, -0.03, 44.93], [-2.58, -1.6, 44.93], [-8.17, -1.13, 43.82], [-7.54, 1.44, 43.82], [-6.54, 4.32, 43.81], [-3.64, -2.71, 43.82], [-3.91, 4.59, 43.82], [-2.91, 7.46, 43.81], [-1.67, 8.35, 42.71], [-5.3, 5.21, 42.71], [-5.16, 3.7, 41.59], [-4.87, -3.58, 41.6], [-6.78, -1.77, 41.6], [-1.53, 6.85, 41.59], [-2.14, 4.28, 41.6], [-4.06, 6.09, 41.6], [-6.21, 2.59, 40.48], [-2.58, 5.73, 40.48], [-7.27, 1.49, 39.37], [-5.72, -0.65, 39.37], [-3.81, -2.5, 39.37], [-3.64, 4.63, 39.37], [-3.0, 7.21, 39.37], [-1.09, 5.36, 39.37], [-7.11, -0.03, 38.26], [-3.48, 3.11, 38.26], [-4.22, 6.33, 37.12], [-4.87, 3.74, 37.13], [-4.96, -3.83, 37.15], [-6.95, -1.56, 37.16], [-8.55, 0.54, 37.16], [-2.25, 3.99, 37.12], [-5.29, 5.23, 36.05], [-1.66, 8.32, 36.09], [-6.42, 4.14, 34.98], [-3.87, -2.72, 34.87], [-3.81, 4.88, 34.95], [-2.72, 7.33, 34.81], [-1.17, 5.1, 35.0], [-7.38, 1.6, 35.08], [-6.24, 2.58, 33.93], [-2.48, 5.75, 33.86], [-3.2, 5.14, 32.41], [-5.76, 3.73, 32.53], [-5.89, 1.23, 32.68], [-7.07, -1.88, 32.95], [-8.34, 0.29, 32.83], [-6.71, -0.3, 32.07], [-6.97, -0.23, 30.36], [-6.26, -5.18, 52.92], [-6.46, -5.26, 51.22], [-7.37, 2.9, 50.21], [-0.44, 2.15, 50.46], [-0.6, -0.28, 50.75], [-3.37, 0.73, 50.67], [-5.99, 0.59, 50.46], [-7.95, -2.7, 49.31], [-4.46, 0.52, 49.34], [-1.86, 2.52, 48.31], [-0.25, 0.37, 48.23], [-6.55, -3.13, 48.1], [-5.43, -0.6, 48.2], [-4.85, 2.04, 48.34], [-2.96, 0.1, 48.18], [-1.68, 1.0, 47.15], [-5.3, -2.14, 47.11], [-5.1, -3.66, 46.01], [-7.6, 3.22, 46.02], [-0.45, 1.9, 46.03], [-1.51, -0.51, 46.03], [-3.07, 1.65, 46.04], [-4.06, -1.23, 46.04], [-6.21, -4.74, 44.93], [-3.48, 3.12, 44.93], [-7.27, -5.85, 43.82], [-6.63, -3.27, 43.82], [-5.63, -0.4, 43.81], [-4.55, 2.01, 43.82], [-3.0, -0.13, 43.82], [-2.0, 2.74, 43.81], [-0.76, 3.64, 42.71], [-4.39, 0.49, 42.71], [-4.25, -1.01, 41.59], [-5.77, 1.13, 41.6], [-7.69, 2.95, 41.6], [-0.62, 2.13, 41.59], [-1.24, -0.44, 41.6], [-3.15, 1.38, 41.6], [-5.3, -2.12, 40.48], [-1.67, 1.02, 40.48], [-6.36, -3.23, 39.37], [-6.63, 4.06, 39.37], [-4.72, 2.22, 39.37], [-2.73, -0.09, 39.37], [-2.09, 2.49, 39.37], [-0.18, 0.65, 39.37], [-6.2, -4.75, 38.26], [-2.57, -1.6, 38.26], [-3.3, 1.6, 37.14], [-3.96, -0.99, 37.12], [-5.86, 0.87, 37.15], [-7.84, 3.15, 37.17], [-7.63, -4.17, 37.14], [-1.34, -0.71, 37.14], [-4.37, 0.51, 36.05], [-0.75, 3.6, 36.08], [-5.49, -0.58, 34.94], [-4.75, 2.01, 34.9], [-2.88, 0.18, 34.95], [-1.77, 2.6, 34.77], [-0.24, 0.39, 35.0], [-6.47, -3.1, 35.05], [-5.35, -2.14, 33.88], [-1.52, 1.01, 33.83], [-2.25, 0.35, 32.41], [-4.92, -0.99, 32.44], [-4.98, -3.47, 32.63], [-7.94, 2.83, 32.97], [-7.39, -4.47, 32.75], [-7.54, 4.38, 32.06], [-7.63, 4.29, 30.33]], "relaxed_positions_A": [[-3.63, -2.1, 7.56], [-5.45, -3.16, 9.0], [-5.45, -1.06, 10.43], [-3.63, -2.1, 13.44], [-5.44, -3.14, 14.88], [-5.44, -1.05, 16.31], [-3.63, -2.1, 19.33], [-5.44, -3.14, 20.76], [-5.44, -1.05, 22.2], [-3.64, -2.1, 25.16], [-5.46, -3.15, 26.59], [-5.45, -1.06, 28.03], [-5.45, 1.04, 7.56], [-7.27, -0.01, 9.0], [-7.26, 2.09, 10.43], [-5.44, 1.05, 13.44], [-7.26, 0.0, 14.88], [-7.26, 2.1, 16.31], [-5.44, 1.05, 19.33], [-7.26, 0.0, 20.76], [-7.26, 2.1, 22.2], [-5.47, 1.05, 25.18], [-7.28, -0.0, 26.62], [-7.28, 2.09, 28.05], [-1.82, 1.04, 7.56], [-3.64, -0.01, 9.0], [-3.63, 2.09, 10.43], [-1.81, 1.05, 13.44], [-3.63, 0.0, 14.88], [-3.63, 2.1, 16.31], [-1.81, 1.05, 19.33], [-3.63, 0.0, 20.76], [-3.63, 2.1, 22.2], [-1.83, 1.04, 25.16], [-3.65, -0.0, 26.6], [-3.64, 2.09, 28.05], [-3.63, 4.18, 7.56], [-5.45, 3.13, 9.0], [-5.45, 5.23, 10.43], [-3.63, 4.19, 13.44], [-5.44, 3.14, 14.88], [-5.44, 5.24, 16.31], [-3.63, 4.19, 19.33], [-5.44, 3.14, 20.76], [-5.44, 5.24, 22.2], [-3.66, 4.19, 25.17], [-5.47, 3.14, 26.62], [-5.47, 5.24, 28.05], [-7.26, 4.18, 7.56], [-1.82, 9.42, 9.0], [-7.26, -4.2, 10.43], [-7.26, 4.19, 13.44], [0.0, 0.0, 14.88], [-7.26, -4.19, 16.31], [-7.26, 4.19, 19.33], [0.0, 0.0, 20.76], [-7.26, -4.19, 22.2], [-7.28, 4.18, 25.17], [-0.02, 0.0, 26.61], [-7.29, -4.18, 28.02], [-7.26, -2.1, 7.56], [-1.82, 3.13, 9.0], [-1.82, 5.23, 10.43], [-7.26, -2.1, 13.44], [-1.81, 3.14, 14.88], [-1.81, 5.24, 16.31], [-7.26, -2.1, 19.33], [-1.81, 3.14, 20.76], [-1.81, 5.24, 22.2], [-7.28, -2.09, 25.16], [-1.84, 3.15, 26.59], [-1.84, 5.23, 28.04], [-1.82, 7.33, 7.56], [-3.64, 6.27, 9.0], [-1.82, -1.06, 10.43], [-1.81, 7.33, 13.44], [-3.63, 6.29, 14.88], [-1.81, -1.05, 16.31], [-1.81, 7.33, 19.33], [-3.63, 6.29, 20.76], [-1.81, -1.05, 22.2], [-1.83, 7.33, 25.18], [-3.65, 6.28, 26.61], [-1.83, -1.05, 28.05], [-7.17, -0.45, 52.95], [-7.37, -0.53, 51.25], [-6.46, -1.8, 50.24], [-1.35, 6.88, 50.49], [-1.51, 4.45, 50.79], [-4.28, 5.46, 50.7], [-5.08, -4.11, 50.5], [-8.86, 2.03, 49.35], [-5.37, 5.25, 49.38], [-2.77, 7.25, 48.34], [-1.16, 5.1, 48.26], [-7.46, 1.6, 48.14], [-6.34, 4.13, 48.24], [-3.95, -2.66, 48.38], [-3.87, 4.83, 48.21], [-2.59, 5.73, 47.19], [-6.21, 2.59, 47.14], [-6.01, 1.07, 46.05], [-6.69, -1.48, 46.06], [-1.35, 6.63, 46.06], [-2.42, 4.22, 46.07], [-3.98, 6.38, 46.07], [-4.97, 3.5, 46.07], [-7.12, -0.01, 44.96], [-2.58, -1.59, 44.96], [-8.18, -1.12, 43.85], [-7.54, 1.46, 43.85], [-6.54, 4.33, 43.85], [-3.64, -2.69, 43.85], [-3.91, 4.6, 43.85], [-2.91, 7.47, 43.85], [-1.67, 8.37, 42.74], [-5.3, 5.22, 42.74], [-5.16, 3.72, 41.62], [-4.87, -3.57, 41.63], [-6.78, -1.75, 41.63], [-1.53, 6.86, 41.62], [-2.15, 4.29, 41.63], [-4.06, 6.11, 41.63], [-6.21, 2.61, 40.51], [-2.58, 5.75, 40.51], [-7.27, 1.5, 39.41], [-5.73, -0.64, 39.41], [-3.82, -2.48, 39.4], [-3.64, 4.64, 39.41], [-3.0, 7.22, 39.41], [-1.09, 5.38, 39.4], [-7.11, -0.02, 38.29], [-3.48, 3.13, 38.29], [-4.22, 6.34, 37.19], [-4.87, 3.77, 37.19], [-4.96, -3.82, 37.21], [-6.95, -1.56, 37.23], [-8.55, 0.57, 37.22], [-2.24, 4.0, 37.18], [-5.29, 5.26, 36.08], [-1.66, 8.33, 36.12], [-6.42, 4.14, 35.05], [-3.88, -2.69, 34.93], [-3.8, 4.93, 35.01], [-2.7, 7.33, 34.85], [-1.17, 5.13, 35.1], [-7.36, 1.62, 35.15], [-6.26, 2.59, 33.96], [-2.44, 5.74, 33.88], [-3.08, 4.91, 32.52], [-5.77, 3.75, 32.59], [-5.91, 1.23, 32.75], [-7.07, -1.84, 33.04], [-8.35, 0.31, 32.88], [-6.71, -0.3, 32.08], [-7.02, -0.25, 30.4], [-6.26, -5.16, 52.95], [-6.46, -5.24, 51.25], [-7.37, 2.91, 50.24], [-0.44, 2.16, 50.49], [-0.6, -0.27, 50.79], [-3.37, 0.74, 50.7], [-5.99, 0.61, 50.5], [-7.95, -2.69, 49.35], [-4.46, 0.54, 49.38], [-1.86, 2.53, 48.34], [-0.25, 0.38, 48.26], [-6.56, -3.12, 48.14], [-5.43, -0.58, 48.24], [-4.85, 2.06, 48.38], [-2.96, 0.11, 48.21], [-1.68, 1.01, 47.19], [-5.3, -2.12, 47.14], [-5.11, -3.65, 46.05], [-7.6, 3.23, 46.06], [-0.45, 1.91, 46.06], [-1.51, -0.5, 46.07], [-3.07, 1.66, 46.07], [-4.06, -1.21, 46.07], [-6.21, -4.73, 44.96], [-3.49, 3.13, 44.96], [-7.27, -5.84, 43.85], [-6.63, -3.26, 43.85], [-5.63, -0.39, 43.85], [-4.55, 2.02, 43.85], [-3.0, -0.11, 43.85], [-2.0, 2.76, 43.85], [-0.76, 3.65, 42.74], [-4.39, 0.51, 42.74], [-4.26, -1.0, 41.62], [-5.78, 1.15, 41.63], [-7.69, 2.96, 41.63], [-0.63, 2.14, 41.62], [-1.24, -0.43, 41.63], [-3.15, 1.39, 41.63], [-5.3, -2.11, 40.51], [-1.67, 1.03, 40.51], [-6.36, -3.22, 39.41], [-6.63, 4.08, 39.41], [-4.72, 2.23, 39.4], [-2.73, -0.07, 39.41], [-2.1, 2.51, 39.41], [-0.19, 0.66, 39.4], [-6.21, -4.73, 38.29], [-2.58, -1.59, 38.29], [-3.32, 1.62, 37.2], [-3.96, -0.95, 37.18], [-5.85, 0.88, 37.21], [-7.86, 3.16, 37.23], [-7.63, -4.14, 37.21], [-1.33, -0.71, 37.19], [-4.37, 0.53, 36.08], [-0.74, 3.61, 36.11], [-5.49, -0.56, 35.02], [-4.77, 2.04, 34.97], [-2.89, 0.22, 34.99], [-1.76, 2.61, 34.82], [-0.24, 0.41, 35.08], [-6.45, -3.09, 35.12], [-5.36, -2.11, 33.92], [-1.51, 1.02, 33.85], [-2.16, 0.16, 32.51], [-4.92, -0.97, 32.51], [-5.01, -3.48, 32.71], [-7.95, 2.87, 33.05], [-7.41, -4.43, 32.81], [-7.56, 4.39, 32.07], [-7.66, 4.25, 30.37]], "largest_force_eV_per_A": 0.223}, "notes_on_the_results": {"warnings": ["GaF₃'s bare levels, and so the dipole, are those of its partly filled plane, and may be far from a real surface's. So may the line-up, where the crystals hardly bond.", "The joined cell has rearranged, moving an atom of F in GaF₃ by 1.8 Å, and another search could end elsewhere.", "Alone, the slab of GaF₃ has rearranged, moving an atom of F by 1.7 Å, much as in the joined cell. Its bare levels are that slab's, and the work is measured against it.", "The calculated cell of GaF₃ differs in shape from its measured one by over 5%, so the fit and the strains may not be the real crystal's."]}, "run_times": ["structure search with the learned potential PET-MAD and D3 (228 atoms): 918 s on 16 vCPUs (AMD EPYC).", "r²SCAN+rVV10 potentials and edges of a bulk crystal in our DFT code, 2 runs (3 to 8 atoms): 5 to 7 s each on 16 vCPUs (AMD EPYC).", "HSE06 band edges of a bulk crystal in our DFT code, 2 runs (3 to 8 atoms): 8 to 15 s each on 16 vCPUs (AMD EPYC, Intel Xeon).", "r²SCAN+rVV10 relaxation of a slab in our DFT code, 5 runs (84 to 228 atoms): 29 to 757 s each on 16 vCPUs (AMD EPYC, Intel Xeon).", "r²SCAN+rVV10 single point of a slab in our DFT code, 2 runs (228 atoms): 353 to 425 s each on 60 vCPUs (AMD EPYC, Intel Xeon).", "r²SCAN+rVV10 single point of a slab in our DFT code, 3 runs (84 to 144 atoms): 113 to 211 s each on 16 vCPUs (AMD EPYC, Intel Xeon)."]}